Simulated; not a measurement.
{"formula": "Li4CrOsO6", "space_group": "C2", "property": "effective masses", "method": {"name": "r²SCAN+U without spin–orbit coupling or phonons, as the bare bands' conductivity masses, averaged over each edge's carriers at 300 K", "program": "The DFT code and BoltzTraP2 26.3.1"}, "notes": ["A carrier's mass is the harmonic mean over directions.", "The distance to the next band is the least at one k-point, among the states within 0.1 eV of the edge.", "Spin–orbit coupling on its heavy atoms can change the masses markedly.", "The moments are held in their order, which a real crystal may have lost at 300 K. Another order, even of nearly the same energy, can halve or double a heavy mass.", "Values are capped at 50 mₑ. A heavier mass is only rough, and the interpolation's noise can make it far too light.", "These masses can depend strongly on the U, and with the same U two codes differed by a quarter in one of our tests. Real carriers in such a crystal may hop as small polarons, which are left out.", "The remaining notes are on the crystal's structure and ground state.", "With spin–orbit coupling a gap in r²SCAN+U is usually too narrow, so it needn't be nearer the real one than the gap without.", "The magnetic orders were compared without spin–orbit coupling, which is strong on Os, and can change which is lowest.", "r²SCAN+U can choose the wrong magnetic order, or give one to a crystal that really has none."], "caution": "Some of these results are doubtful; see the notes after them.", "values": {"electron_mass_mₑ": 7.6, "electron_masses_by_direction_mₑ": {"along b": 5.0, "along a": 5.1, "normal to the ab plane": "over 50"}, "electron_density_of_states_mass_mₑ": 11, "effective_density_of_conduction_states_at_300_K_per_cm3": 9.3e+20, "distance_to_the_next_conduction_band_of_its_spin_eV": 0.08, "hole_mass_mₑ": 9.4, "hole_masses_by_direction_mₑ": {"along a": 6.0, "along b": 9.2, "normal to the ab plane": 22}, "hole_density_of_states_mass_mₑ": 13, "effective_density_of_valence_states_at_300_K_per_cm3": 1.2e+21, "distance_to_the_next_valence_band_of_its_spin_eV": 0.07}, "structure": {"cell": {"a": 5.049, "b": 8.726, "c": 5.09, "beta": 109.48}, "sites": [["Li", "2a", 0, 0, 0], ["Li", "2a", 0, 0.3184, 0], ["Li", "2a", 0, 0.6633, 0], ["Li", "2b", 0, 0.16, 0.5], ["Cr", "2b", 0, 0.8272, 0.5], ["Os", "2b", 0, 0.4934, 0.5], ["O", "4c", 0.2292, 0.6591, 0.7344], ["O", "4c", 0.2459, 0.4865, 0.2694], ["O", "4c", 0.2498, 0.8356, 0.2685]], "relaxed_in": "r²SCAN+U (U = 1 eV on Cr)", "starting_structure": "a calculated one from the Open Quantum Materials Database"}, "ground_state": {"method": "r²SCAN+U", "program": "dft", "energy_above_hull_meV_per_atom": 0, "magnetic_order": "antiferromagnetic"}, "notes_on_the_results": {"notes": ["Electrons: 5.04 mₑ along b, 5.07 along a and 1300 normal to the ab plane, with a harmonic mean of 7.57. Their density-of-states mass, with all bands and valleys, is 11.1 mₑ. At the edge's own wavevector, the next band of its spin lies 0.21 eV higher. Among the states within 0.1 eV of the edge, that vertical distance falls to about 0.08 eV.", "The gap of these bands, 1.56 eV, is well under HSE06's, 2.86, but HSE06 can overstate the gaps of such compounds, so either may be the nearer.", "The magnetic cell is twice as large as the crystal's primitive cell. That folds the bands, so the next band can be the same one, brought from another wavevector.", "The remaining notes are on the crystal's structure and ground state.", "The crystal has moments on Os, which has no U, and in our tests on such compounds the gap in r²SCAN+U was typically a third of HSE06's."], "on_the_method": {"known_error": "We have no test on magnets or on bands as narrow as its electrons' and holes', whose masses depend strongly on the functional and the U, and whose real carriers often hop as small polarons."}}, "run_times": {"this_property": ["r²SCAN+U single point with band energies, 5 runs (24 atoms, 225 k-points, spin-polarised): from 17 s (bands at 1 k-point) to 2.5 min (bands at 320 k-points) on 16 vCPUs, summing to 5.3 min.", "BoltzTraP2, band interpolation and Boltzmann transport (24 atoms, 14 bands, 324 irreducible k-points): 8 s on 4 vCPUs (AMD EPYC).", "Together these used 86 vCPU-minutes."]}}